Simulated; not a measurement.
{"formula": "CsCu2I3", "space_group": "Cmcm", "property": "the band gap in LAK, TASK, mTASK or HLE17, semilocal stand-ins for a hybrid", "method": {"name": "a meta-GGA made for gaps, starting from the crystal as relaxed in r²SCAN+rVV10", "program": "VASP 6.6.1", "settings": {"functional": "TASK"}, "run_in": "TASK", "in_general": "Each meta-GGA is self-consistent on the ground state's structure and magnetic order, without spin–orbit coupling. Against measured gaps, our mean signed errors for s–p semiconductors and for insulators over 4.5 eV were: TASK +0.1 and −0.5 eV, mTASK +0.4 and +0.5, LAK −0.2 and −2.4, HLE17 −0.3 and −1.7, and r²SCAN −0.6 and −2.5. All were low for oxides with empty d shells, and TASK averaged −0.7 in oxides and fluorides. VASP gives the levels, and our own scripts find the band edges. Any check in GPAW calls Libxc through a wrapper of our own for LAK and HLE17, and makes some of its PAW files afresh."}, "values": {"band_gap_in_TASK_in_eV": 3.29, "excess_of_the_least_direct_gap_over_the_band_gap_in_TASK_in_eV": 0}, "structure": {"cell": {"a": 10.077, "b": 13.066, "c": 6.178}, "sites": [["Cs", "4c", 0, 0.1625, 0.25], ["Cu", "8e", 0.3709, 0, 0], ["I", "4c", 0, 0.63, 0.25], ["I", "8g", 0.2219, 0.8846, 0.25]], "relaxed_in": "r²SCAN+rVV10", "starting_structure": "a measured one from the Crystallography Open Database"}, "notes_on_the_results": {"notes": ["Band gap in TASK, by VASP, on the structure that r²SCAN+rVV10 gave: 3.29 eV, direct, at Γ.", "Band gap in r²SCAN+rVV10 itself, by our DFT code in the ground state: 2.35 eV, direct, at Γ."]}, "run_times": {"this_calculation": ["VASP, TASK ground state and band-edge search (12 atoms, 24 k-points): 5.9 min on 16 vCPUs (Intel Xeon)."]}}